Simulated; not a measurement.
{"material": "amorphous C₆₂H₂₁Si₁₇ at 2.788 g/cm³", "nominal_atomic_percent": {"C": 62.0, "H": 21.0, "Si": 17.0}, "how_its_cells_were_made": "Learned potentials (NEPs) cooled 6 melts of about 115 atoms (starting temperature 4000 K) at 8.8 to 35 K/ps, at the stated density. Of several coolings of each, the amorphous one of lowest energy was annealed by the learned potential PET-MAD. The amorphous ones were 5 from NEP89. VASP, in r²SCAN+rVV10 without spin, then relaxed each glass's atoms at 0 K. Springs hindered gas molecules from forming while it was hot. The density is an input. So fast a quench leaves far more dangling bonds than a real film has, and the composition may really crystallise or unmix.", "remarks": ["Some of these results are doubtful; see the notes after them."], "cell": "Number 2 of 5. One cell's values scatter about the glass's.", "atoms_in_the_cell": {"C": 72, "H": 24, "Si": 20}, "structure": {"method": "A learned potential's quench, last relaxed in r²SCAN+rVV10 by our DFT code.", "cubic_cell_side_angstrom": 9.525, "positions_angstrom": {"C": [[8.92, 6.4, 0.89], [6.24, 5.16, 6.18], [7.77, 1.53, 3.64], [4.33, 3.73, 3.93], [0.3, 2.59, 6.65], [2.34, 1.71, 4.66], [3.57, 4.55, 4.99], [0.19, 5.19, 5.02], [9.51, 2.09, 5.35], [9.13, 4.92, 0.65], [8.36, 3.95, 1.49], [6.41, 6.64, 6.24], [4.26, 2.38, 8.77], [3.47, 8.33, 1.83], [5.85, 2.35, 5.29], [0.62, 1.66, 3.01], [2.3, 7.54, 8.36], [4.46, 7.86, 7.3], [1.09, 5.43, 7.96], [2.72, 2.67, 2.47], [7.51, 7.04, 5.35], [3.62, 5.96, 2.91], [5.61, 3.44, 4.57], [3.23, 7.01, 7.35], [3.99, 2.83, 7.37], [4.28, 7.4, 2.75], [7.42, 1.12, 8.03], [6.74, 5.39, 3.74], [0.93, 1.9, 4.33], [4.68, 3.37, 0.21], [8.11, 7.29, 3.04], [9.44, 8.74, 6.17], [2.31, 4.77, 7.75], [2.79, 8.66, 4.94], [1.69, 2.56, 6.87], [9.47, 6.97, 2.27], [1.01, 5.93, 2.67], [7.24, 1.33, 0.05], [0.87, 5.12, 3.72], [4.89, 1.23, 5.3], [6.86, 4.04, 1.48], [3.53, 5.58, 7.72], [7.03, 0.11, 3.82], [7.5, 6.53, 4.03], [3.5, 2.43, 3.71], [0.03, 7.35, 9.37], [8.83, 1.31, 2.55], [7.19, 2.28, 5.86], [4.12, 1.05, 9.15], [8.31, 7.84, 6.09], [2.37, 5.74, 1.88], [4.24, 1.11, 3.92], [0.99, 8.24, 0.66], [2.55, 3.42, 7.47], [1.07, 6.74, 8.41], [1.75, 1.6, 2.06], [8.17, 8.74, 3.39], [8.8, 3.11, 7.49], [5.31, 7.66, 6.01], [2.9, 0.37, 4.12], [8.5, 8.28, 8.86], [6.37, 4.63, 4.79], [4.61, 4.76, 2.67], [8.76, 9.34, 2.17], [6.48, 0.08, 7.4], [6.16, 5.09, 2.38], [7.47, 2.47, 7.3], [8.17, 2.02, 4.97], [0.48, 8.47, 2.01], [3.91, 1.52, 6.51], [2.45, 1.53, 6.13], [3.3, 5.89, 4.42]], "H": [[4.35, 6.61, 0.32], [6.99, 4.68, 6.81], [1.97, 3.21, 0.09], [0.07, 6.2, 5.36], [2.28, 6.17, 4.64], [0.78, 8.15, 6.48], [2.79, 8.84, 6.01], [1.86, 8.14, 4.72], [0.67, 4.68, 0.79], [8.76, 4.66, 5.08], [7.07, 2.28, 3.28], [2.63, 4.04, 5.18], [8.07, 5.76, 7.81], [8.95, 8.84, 4.13], [5.3, 7.27, 2.36], [0.84, 4.7, 5.73], [1.93, 0.6, 6.35], [3.98, 5.54, 8.7], [2.7, 6.96, 6.4], [8.73, 3.96, 2.53], [1.61, 4.34, 3.77], [0.25, 9.32, 5.31], [6.68, 3.09, 7.77], [1.99, 3.41, 2.82]], "Si": [[2.54, 7.23, 0.71], [6.11, 4.58, 9.32], [4.58, 0.17, 7.63], [5.99, 2.39, 1.16], [4.69, 9.3, 0.82], [9.12, 0.16, 7.78], [7.58, 9.1, 0.73], [8.69, 2.2, 0.87], [6.18, 9.36, 5.55], [4.14, 7.47, 4.62], [1.62, 9.38, 8.82], [1.36, 1.86, 0.29], [7.27, 7.73, 7.62], [7.08, 6.79, 1.39], [8.99, 4.69, 8.32], [4.54, 4.49, 6.6], [5.6, 0.66, 2.69], [3.44, 4.03, 1.43], [2.13, 9.36, 2.54], [5.38, 7.45, 9.06]]}}, "density": {"method": "It's an input.", "g_per_cm3": 2.79}, "pressure": {"method": "The static pressure at that density, in r²SCAN+rVV10 by our DFT code.", "known_error": "It was within 1.5 GPa of VASP's in 19 films. It depends on the quench, and isn't a prediction of a deposited film's stress.", "caution": "Some of these results are doubtful; see the notes after them.", "gpa": 15.2, "notes_on_the_results": {"caution": ["At this density the quenched network is strongly compressed, so the values below aren't those of a film that is free of stress."]}}, "thermal_conductivity": {"method": "Calculated by the harmonic theory of Allen and Feldman, in r²SCAN+rVV10 without spin, by our plane-wave PAW DFT code. That relaxed the cell's atoms again at its volume, to 0.003 eV/Å, and found its force constants by perturbation theory, at 500 eV and the k-point (¼, ¼, ¼). They were interpolated to 4×4×4 wavevectors. The long-ranged forces of the Born charges are left out in this cell, where the filled and empty levels at that k-point, which may be a defect's, lie within 0.5 eV, and the levels there are smeared by 0.05 eV. A mode's diffusivity sums its couplings to the others by the heat flux, and we gave that sum's delta function a Gaussian's standard deviation of 2.3 meV, which is four spacings of the lower half of the modes. The modes have Bose–Einstein statistics, and the structure is frozen at every temperature. Anharmonicity, the long free paths of sound waves, any electrons' heat and a film's interfaces are left out.", "known_error": "It failed its check, and can read far too low. For 17 films of silicon nitride, silicon and carbon at room temperature, it gave a median 0.7 of the measured value, and 0.4 to 1.0 for eight in ten. It told them apart no better than one constant does. Hydrogenated silicon came out at a third of the measured value, and a bulk diamond-like carbon at under a tenth. Three carbon films read 0.8 to 1.5 at room temperature, and 0.4 to 0.9 at 100 K.", "cautions": ["Some of these results are doubtful; see the notes after them."], "at_300_k_w_per_m_k": 1.15, "along_x_y_and_z_at_300_k_w_per_m_k": [1.18, 1.16, 1.1], "by_temperature_w_per_m_k": {"100 K": 0.394, "150 K": 0.646, "200 K": 0.854, "250 K": 1.02, "300 K": 1.15, "400 K": 1.33, "500 K": 1.44, "600 K": 1.52}, "notes_on_the_results": {"cautions": ["In this cell, halving or doubling the Gaussian changes the value at 100 K by 23%."]}}, "notes_on_the_results": {"remarks": ["1 of the 6 melts ended with crystallites or stacked layers, and is left out."]}, "run_times": ["r²SCAN+rVV10 relaxation, perturbation theory and Allen–Feldman sums in our DFT code (116 atoms): 479 s on 16 vCPUs (AMD EPYC)."]}